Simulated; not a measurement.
{"formula": "Cs2B12I12", "space_group": "R-3", "property": "relaxed structure and formation energy", "method": {"name": "r²SCAN+rVV10", "program": "our DFT code"}, "notes": ["A learned potential took the relaxation's first steps, and DFT finished it. No distortion of lower symmetry was looked for, except any that an order of spins or orbitals brings, so the crystal may be unstable against one.", "The values with spin–orbit coupling rest on a further run, with no atom moved. All the others leave it out. In our tests on six compounds, our DFT code and VASP differed by 0.01 eV per atom on average in the coupling's effect on the formation energy.", "The hull is built from a list of measured and predicted phases of these elements, in the same method. Most of those were relaxed by a learned potential and then loosely by DFT, which in a few left the potential's cell as it was.", "A label such as Cs1 counts that element's sites, in the structure's order.", "Our list of phases has no other structure of this formula, so none was compared.", "The gap in r²SCAN+rVV10 is typically 20 to 30% too narrow, by our tests.", "With spin–orbit coupling a gap in r²SCAN+rVV10 is usually too narrow, so it needn't be nearer the real one than the gap without."], "caution": "Some of these results are doubtful; see the notes after them.", "values": {"formation_energy_eV_per_atom": -0.489, "energy_above_hull_meV_per_atom": 0, "cohesive_energy_eV_per_atom": 4.13, "band_gap_eV": 2.01, "gap_is_direct": false, "least_direct_gap_eV": 2.18, "density_g_per_cm3": 4.07, "volume_Å3_per_atom": 30.08, "magnetic_order": "none", "formation_energy_with_spin_orbit_eV_per_atom": -0.479, "band_gap_with_spin_orbit_eV": 1.87, "least_direct_gap_with_spin_orbit_eV": 2.01, "dimensions_of_bonding": 3, "is_polar": false, "nearest_neighbours_Å": {"B–B": 1.78, "B–I": 2.17, "Cs–I": 3.85}, "neighbours": {"Cs1": "12 I at 3.90 to 4.26 Å [distorted CsI₁₂ icosahedron]", "Cs2": "9 I (3 at 3.85, 3 at 3.92 and 3 at 4.66 Å) [3 more I at 5.40 Å]", "B1, B2, B3 and B4": "5 B at 1.78 to 1.79 Å and 1 I at 2.17 to 2.18 Å", "I1 and I4": "1 B at 2.17 Å and 2 Cs at 3.85 to 4.26 Å", "I2": "1 B at 2.17 Å and 1 Cs at 4.01 Å", "I3": "1 B at 2.18 Å and 2 Cs at 3.92 and 4.66 Å"}, "shortest_distances_of_other_pairs_Å": {"Cs–B": 5.04}, "lowest_mixture_of_other_formulas": [{"formula": "B9I9", "space_group": "R32", "share_of_atoms": 0.769, "formation_energy_eV_per_atom": -0.054, "structure_is_by_analogy": true}, {"formula": "CsI", "space_group": "Pm-3m", "share_of_atoms": 0.154, "formation_energy_eV_per_atom": -1.802, "structure_is_from": "the Materials Project"}, {"formula": "B", "share_of_atoms": 0.077}], "energy_above_that_mixture_meV_per_atom": -171}, "structure": {"cell": {"a": 10.412, "c": 49.985}, "sites": [["Cs", "6c", 0, 0, 0.1263], ["Cs", "6c", 0, 0, 0.2879], ["B", "18f", 0.0233, 0.1088, 0.527], ["B", "18f", 0.0385, 0.1755, 0.4935], ["B", "18f", 0.0348, 0.9229, 0.9731], ["B", "18f", 0.0562, 0.8748, 0.0064], ["I", "18f", 0.0224, 0.7546, 0.1831], ["I", "18f", 0.0488, 0.2458, 0.5616], ["I", "18f", 0.0472, 0.2557, 0.6509], ["I", "18f", 0.0765, 0.8236, 0.9384]], "relaxed_in": "r²SCAN+rVV10", "before_relaxation": {"source": "a calculated one from the Materials Project", "space_group": "R-3", "cell": {"a": 10.767, "c": 51.498}, "sites": [["Cs", "6c", 0, 0, 0.1268], ["Cs", "6c", 0, 0, 0.29], ["B", "18f", 0.0187, 0.1044, 0.5264], ["B", "18f", 0.0306, 0.168, 0.4937], ["B", "18f", 0.0316, 0.9233, 0.9737], ["B", "18f", 0.0509, 0.8758, 0.0062], ["I", "18f", 0.0205, 0.7368, 0.1818], ["I", "18f", 0.0409, 0.2371, 0.56], ["I", "18f", 0.0494, 0.2695, 0.6514], ["I", "18f", 0.0696, 0.8239, 0.9399]]}}, "notes_on_the_results": {"notes": ["The formation energy is relative to bcc Cs, α-rhombohedral B and solid I₂.", "The relaxed crystal is itself among the listed phases, one from the Materials Project, and the Materials Project or the COD lists a sample in its space group.", "No moments survive from a start with parallel spins.", "The band gap is indirect, from the zone-boundary point k = (0.5, 0, 0.5) to Γ. The least direct gap lies at a point near k = (0.08, 0.03, 0). Here k is in the reciprocal axes of the conventional cell.", "Its band edges weren't searched for again with spin–orbit coupling, so its gap with that may be too wide."], "on_the_method": {"known_error": "On compounds with a large volume per atom in our tests, it missed measured formation enthalpies by 0.06 eV per atom and volumes by 1.7% on average. Its competing phases and elements may have used any of our builds. Put on one zero, their energies agreed within 0.13 meV per atom in nine of ten, but about one magnetic run in fifty ended in another state."}}, "run_times": {"relaxation_and_ground_state": ["The learned potential PET-MAD, first guess at the structure, which DFT may not use (52 atoms): 17 s on 4 vCPUs (AMD EPYC).", "Our DFT code, r²SCAN+rVV10 single point, 2 runs (52 atoms): 13 s (32 k-points) and 24 s (16 k-points, spin-polarised) on 16 vCPUs (AMD EPYC).", "Our DFT code, r²SCAN+rVV10 single point (52 atoms, 4 k-points): 26 s on 4 vCPUs (Intel Xeon).", "Our DFT code, r²SCAN+rVV10 relaxation (52 atoms, 16 k-points, 5 steps): 32 s on 16 vCPUs (Intel Xeon).", "Our DFT code, r²SCAN+rVV10 single point with band energies, 3 runs (52 atoms, 16 k-points): from 17 s (bands at 8 k-points) to 54 s (bands at 15 k-points) on 16 vCPUs, summing to 88 s.", "Our DFT code, r²SCAN+rVV10+SOC single point with band energies (52 atoms, 4 k-points, bands at 9 k-points): 83 s on 16 vCPUs (Intel Xeon).", "Together these used 67 vCPU-minutes."]}}